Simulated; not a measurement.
{"formula": "Ca2InGaO5", "space_group": "Cmc2_1", "property": "relaxed structure and formation energy", "method": {"name": "r²SCAN", "program": "dft", "known_error": "On oxides and halides in our tests, it missed measured formation enthalpies by 0.07 eV per atom and volumes by 1% on average. Its competing phases and elements may have used any of our builds. Put on one zero, their energies agreed within 0.13 meV per atom in nine of ten, but about one magnetic run in fifty ended in another state."}, "notes": ["A learned potential took the relaxation's first steps, and DFT finished it. No distortion of lower symmetry was looked for, except any that an order of spins or orbitals brings, so the crystal may be unstable against one.", "The hull is built from a list of measured and predicted phases of these elements, in the same method. Most of those were relaxed by a learned potential and then loosely by DFT, which in a few left the potential's cell as it was.", "A label such as Ca1 counts that element's sites, in the structure's order.", "The formation energy is relative to fcc Ca, tetragonal In, α-Ga and O₂ molecules.", "Our list of phases has no other structure of this formula, so none was compared.", "The gap in r²SCAN is typically 20 to 30% too narrow, by our tests."], "structure": {"cell": {"a": 3.217, "b": 13.445, "c": 10.706}, "sites": [["Ca", "4a", 0, 0.1251, 0], ["Ca", "4a", 0, 0.1277, 0.4817], ["In", "4a", 0, 0.2356, 0.7271], ["Ga", "4a", 0, 0.4961, 0.2514], ["O", "4a", 0, 0.067, 0.7052], ["O", "4a", 0, 0.2738, 0.3634], ["O", "4a", 0, 0.284, 0.0894], ["O", "4a", 0, 0.3869, 0.664], ["O", "4a", 0, 0.4917, 0.9232]], "relaxed_in": "r²SCAN", "before_relaxation": {"source": "a calculated one from the Alexandria database", "space_group": "Cmc2_1", "cell": {"a": 3.256, "b": 13.591, "c": 10.858}, "sites": [["Ca", "4a", 0, 0.1254, 0], ["Ca", "4a", 0, 0.1272, 0.4832], ["In", "4a", 0, 0.2366, 0.727], ["Ga", "4a", 0, 0.4968, 0.2513], ["O", "4a", 0, 0.0673, 0.7053], ["O", "4a", 0, 0.2715, 0.3632], ["O", "4a", 0, 0.2835, 0.0888], ["O", "4a", 0, 0.3876, 0.6608], ["O", "4a", 0, 0.4908, 0.9224]]}}, "values": {"formation_energy_eV_per_atom": -2.546, "energy_above_hull_meV_per_atom": 13, "cohesive_energy_eV_per_atom": 5.17, "band_gap_eV": 3.14, "gap_is_direct": false, "least_direct_gap_eV": 3.24, "density_g_per_cm3": 4.94, "volume_Å3_per_atom": 12.86, "magnetic_order": "none", "dimensions_of_bonding": 3, "is_polar": true, "nearest_neighbours_Å": {"Ga–O": 1.83, "In–O": 2.14, "Ca–O": 2.31}, "neighbours": {"Ca1": "7 O at 2.34 to 2.56 Å [1 more O at 3.25 Å]", "Ca2": "6 O at 2.31 to 2.53 Å", "In": "6 O at 2.14 to 2.28 Å [InO₆ octahedron, angles 79 to 105°]", "Ga": "4 O (1 at 1.83, 1 at 1.85 and 2 at 1.88 Å) [GaO₄ tetrahedron, angles 105 to 117°]", "O1": "2 Ga at 1.88 Å (117° apart), 1 In at 2.28 Å and 1 Ca at 2.53 Å", "O2 and O3": "2 In at 2.18 to 2.20 Å and 3 Ca at 2.31 to 2.56 Å", "O4": "1 Ga at 1.83 Å, 1 In at 2.14 Å and 2 Ca at 2.39 Å", "O5": "1 Ga at 1.85 Å and 4 Ca (2 at 2.36 and 2 at 2.55 Å)"}, "shortest_distances_of_other_pairs_Å": {"Ca–In": 3.0, "Ca–Ca": 3.22, "In–In": 3.22, "Ga–Ga": 3.22, "Ca–Ga": 3.44, "In–Ga": 3.52}, "lowest_mixture_of_other_formulas": [{"formula": "Ca3Ga4O9", "space_group": "Cmm2", "share_of_atoms": 0.444, "formation_energy_eV_per_atom": -2.57, "structure_is_from": "the Materials Project"}, {"formula": "CaIn2O4", "space_group": "Pnma", "share_of_atoms": 0.389, "formation_energy_eV_per_atom": -2.264, "structure_is_by_analogy": true}, {"formula": "CaO", "space_group": "Fm-3m", "share_of_atoms": 0.167, "formation_energy_eV_per_atom": -3.219, "structure_is_from": "the Materials Project"}], "energy_above_that_mixture_meV_per_atom": 13}, "notes_on_the_results": {"notes": ["Through its 7 O, Ca1 shares faces with 2 Ca, edges with 3 Ca and 3 In, and corners with 2 Ca, 2 In and 4 Ga. Through its 6 O, Ca2 shares a face with 1 In, edges with 5 Ca, and corners with 2 Ca (Ca–O–Ca 146°), 4 In and 4 Ga. Through its 6 O, In shares a face with 1 Ca, edges with 3 Ca and 2 In, and corners with 6 Ca and 3 Ga. Through its 4 O, Ga shares corners with 8 Ca, 3 In and 2 Ga (Ga–O–Ga 117°).", "No moments survive from a start with parallel spins.", "The band gap is indirect, from a point near k = (0.25, 0.34, 0) to Γ. The least direct gap lies at Γ. Here k is in the reciprocal axes of the conventional cell."]}, "run_times": {"relaxation_and_ground_state": ["The learned potential PET-MAD, first guess at the structure, which DFT may not use (18 atoms): 15 s on 4 vCPUs (Intel Xeon).", "r²SCAN single point, 2 runs (18 atoms): 40 s (81 k-points, spin-polarised) and 48 s (180 k-points) on 4 vCPUs (AMD EPYC).", "r²SCAN relaxation (18 atoms, 81 k-points, 5 steps): 13 s on 16 vCPUs (AMD EPYC).", "r²SCAN single point with band energies (18 atoms, 81 k-points, bands at 70 k-points): 22 s on 16 vCPUs (Intel Xeon).", "r²SCAN single point with band energies, 2 runs (18 atoms, 81 k-points): 23 s (bands at 20 k-points) and 29 s (bands at 21 k-points) on 4 vCPUs (AMD EPYC).", "Together these used 20 vCPU-minutes."]}}